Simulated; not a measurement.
{"material": "amorphous Zr₆₀Ta₄₀", "family": "amorphous metals", "design": {"base": "Zr", "second": "Ta", "second_percent": 40, "third": null, "third_percent": 0, "fourth": null, "fourth_percent": 0}, "nominal_atomic_percent": {"Ta": 40.0, "Zr": 60.0}, "method": "The learned potential PET-MAD-S 1.6 cooled 6 melts of about 100 atoms (starting temperature 2300 to 2600 K) at 18 to 62 K/ps, with its pressure corrected to DFT's, to 45% of their starting temperature, and then to 300 K in a few ps. r²SCAN then relaxed each glass's atoms and volume at 0 K. So fast a quench leaves more disorder than a real glass has, and the composition may really crystallise or unmix. VASP then calculated the cells in r²SCAN at one k-point, without spin. A cell counts as relaxed if no force is over 0.15 eV/Å. For the moduli, our DFT code relaxed the atoms of each cell further, to a tolerance of 0.01 eV/Å, in r²SCAN at one k-point, at VASP's volume and with spin treated as in VASP. In the cells that gave moduli, atoms moved by up to 0.71 Å, so some of the moduli are of a slightly different structure from the other values'. Our DFT code then relaxed the atoms again under each of six strains, at ±1%. A cell gives no moduli if an atom then moves by over 0.15 Å. The cells that stay elastic may be stiffer than the others. One k-point is coarse for a metal, so a finer mesh could move the moduli either way. The moduli are Voigt's averages, an upper bound. Neighbours are counted within the mean of their solid-angle shells, and their means are over the atoms. The mean bond length averages each kind of bond's median. The formation energy is from the elements' crystals and molecules, whose runs had their own cutoff and k-meshes, with no correction.", "check_against_measurements": {"summary": "Against measurements on amorphous metals, this method's mean error, and its root-mean-square error in a change, were: density 3% high and 9% (31 cases); Young's modulus 9% low and 17% (58 cases, and 2 with no value). Over amorphous materials of all sorts, they were 1% high and 2% for 50 bond lengths, and 1% high and 13% for 53 coordination numbers. No formation energy or thermal conductivity was compared. Magnetisations were compared almost only for alloys rich in Fe, Co and Ni. The spins start parallel, so a dilute alloy can keep a moment here and really be no ferromagnet, as Co₄₅Y₅₅ did, with 0.12 T. Moduli for which DFT relaxed the atoms under strain, as here, weren't compared with measurements. In those that were, a learned potential proposed how the atoms shift, which relaxes them less fully, and so gives stiffer values. So this record's method is probably further below measured moduli, on average, than that comparison shows.", "properties": {"density": {"bar": "missed, with an error in a change of 9%, against a bar of 5.5% and 80% for predicting no change", "least_change_taken_as_resolved": "10%"}, "Young's modulus": {"bar": "unchecked", "least_change_taken_as_resolved": "22%"}}}, "density_g_per_cm3": {"mean": 9.901, "standard_error": 0.007, "cells": 6}, "youngs_modulus_gpa": {"mean": 65.577, "standard_error": 2.258, "cells": 5}, "mean_coordination": {"mean": 12.457, "standard_error": 0.04, "cells": 6}, "mean_bond_length_angstrom": {"mean": 3.121, "standard_error": 0.004, "cells": 6}, "formation_energy_ev_per_atom": {"mean": 0.171, "standard_error": 0.003, "cells": 6}, "reuss_lower_bound_on_youngs_modulus_gpa": 62.201, "neighbours": {"Ta": {"Ta": {"number": 4.592, "median_distance_angstrom": 2.92}, "Zr": {"number": 7.462, "median_distance_angstrom": 3.096}}, "Zr": {"Ta": {"number": 4.975, "median_distance_angstrom": 3.096}, "Zr": {"number": 7.75, "median_distance_angstrom": 3.233}}}, "notes_on_the_results": {"remarks": ["3 of the 6 melts showed Bragg peaks at first, and ended amorphous only when cooled again, faster.", "Cell 3 gave no elastic constants. An atom moved by over 0.15 Å under a strain of 1%, which doesn't count as elastic."]}, "run_times": ["tight r²SCAN relaxation in our DFT code, 6 runs (100 atoms): 70 to 132 s each on 16 vCPUs (AMD EPYC, Intel Xeon).", "r²SCAN relaxations in our DFT code at a strain of each sign, 33 runs (100 atoms): 83 to 384 s each on 16 vCPUs (AMD EPYC, Intel Xeon)."]}